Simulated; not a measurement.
{"formula": "Pt8In2As", "space_group": "P4/mmm", "property": "surface energy and work function", "of": {"face": "(1 0 1)", "termination": "half a plane of Pt, with Pt at 0.52 Å and Pt at 0.68 Å beneath it as cut"}, "method": {"name": "r²SCAN on a slab", "program": "dft", "known_error": "In our r²SCAN tests, work functions were 0.2 eV too low on average and up to 0.7 (37 faces of 16 crystals), and five elements' mean surface energies within 21% of measurement; compounds' are untested."}, "notes": ["The surface stress is rough: in our test on one face of a metal, it went from 0.8 to 1.9 N/m with the mesh and the thickness.", "The cut leaves half of one plane on each side, and a face that ends in a whole plane can have very different values.", "The cut breaks 27.3 Pt–Pt (2.83 to 3.07 Å), 16.8 Pt–In (2.83 to 2.86 Å) and 4.2 Pt–As (2.52 Å) bonds per nm², for the two new faces together.", "The slab is bare and stoichiometric. A learned potential (PET-OMat) chose its cut and starting positions, from which r²SCAN relaxed it. A reconstruction may have been missed, and no other thickness was tried.", "The values leave out spin–orbit coupling."], "structure": {"cell": {"a": 4.008, "c": 11.182}, "sites": [["Pt", "2e", 0, 0.5, 0.5], ["Pt", "2g", 0, 0, 0.3206], ["Pt", "4i", 0, 0.5, 0.1373], ["In", "2h", 0.5, 0.5, 0.3194], ["As", "1a", 0, 0, 0]], "relaxed_in": "r²SCAN", "starting_structure": "a calculated one from the Materials Project", "slab": {"atoms": 66, "thickness_A": 11.3, "surface_cell": {"a": 8.02, "b": 11.88, "gamma": 90.0}}}, "values": {"surface_energy_J_per_m2": 1.7, "work_function_eV": 4.92, "tensile_surface_stress_averaged_over_directions_N_per_m": 1.5, "outer_atoms_move_out_from_slab_middle_A": {"Pt": -0.29}}, "ground_state": {"method": "r²SCAN", "program": "dft", "energy_above_hull_meV_per_atom": 0, "magnetic_order": "none"}, "notes_on_the_results": {"notes": ["Another cut of this face gives 1.68 J/m², as the mean of its two sides."]}, "run_times": {"this_property": ["The learned potential PET-OMat, first guess at the structure, which DFT may not use (11 atoms): 7 s on 4 vCPUs (Intel Xeon).", "The learned potential PET-OMat, screening and relaxations of candidate slabs, 3 runs (at most 112 atoms): from 29 s (1 face) to 5.0 min (13 faces) on 16 vCPUs (AMD EPYC), summing to 6.7 min.", "r²SCAN relaxation in a fixed cell, 4 runs (cell with vacuum): from 17 s (22 atoms, 49 k-points, 4 steps) to 2.2 min (66 atoms, 20 k-points, 5 steps) on 16 vCPUs (AMD EPYC), summing to 5.1 min.", "r²SCAN single point, 8 runs: from 22 s (11 atoms, 1,190 k-points) to 1.7 min (66 atoms, 35 k-points, cell with vacuum) on 16 vCPUs (AMD EPYC), summing to 7.1 min.", "Together these used 5.0 vCPU-hours.", "These runs were for 4 cuts of its faces together."]}}